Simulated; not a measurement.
{"formula": "Sr6Pd3Pt", "space_group": "P2_1/m", "property": "Bader charges", "method": {"name": "r²SCAN, with Bader's analysis of the density", "program": "our DFT code", "known_error": "In our tests on over 100 crystals, our DFT code's and VASP's mean charges of an element differed by 0.01 e in the median, and by about 0.3 e at most, in perchlorates, where our DFT code's match a calculation with all the electrons."}, "notes": ["Sites are numbered by element in the order of the structure's list, and are given only where an element's atoms differ by 0.05 e or more.", "A Bader charge is not an oxidation state: in a salt it's usually smaller, and in an alloy it also counts how the atoms share the space.", "Our own script averages the atoms' charges, and gives any maximum of the density on a bond between two like atoms of a non-metal or metalloid to those atoms.", "Electrons between the atoms, as in an electride, count as an atom's unless the density has a maximum there.", "The values leave out spin–orbit coupling."], "structure": {"cell": {"a": 11.103, "b": 4.283, "c": 14.756, "beta": 110.23}, "sites": [["Sr", "2e", -0.0057, 0.25, 0.3846], ["Sr", "2e", 0.0636, 0.25, 0.908], ["Sr", "2e", 0.3787, 0.25, 0.5939], ["Sr", "2e", 0.6467, 0.25, 0.1781], ["Sr", "2e", 0.6584, 0.25, 0.8982], ["Sr", "2e", 0.7387, 0.25, 0.6792], ["Pd", "2e", 0.1583, 0.25, 0.1518], ["Pd", "2e", 0.4126, 0.25, 0.9742], ["Pd", "2e", 0.8209, 0.25, 0.5034], ["Pt", "2e", 0.4279, 0.25, 0.2663]], "relaxed_in": "r²SCAN", "starting_structure": "a calculated one from the Alexandria database"}, "values": {"mean_charges_e": {"Sr": 1.18, "Pd": -1.73, "Pt": -1.88}, "charges_of_unlike_sites_e": {"Sr1": 1.02, "Sr2": 1.19, "Sr3": 1.24, "Sr4": 1.08, "Sr5": 1.29, "Sr6": 1.23, "Pd1": -1.74, "Pd2": -1.5, "Pd3": -1.94}, "mean_basin_volumes_Å3": {"Sr": 25.9, "Pd": 43.5, "Pt": 42.9}}, "ground_state": {"method": "r²SCAN", "program": "our DFT code", "energy_above_hull_meV_per_atom": 70, "magnetic_order": "none"}, "run_times": {"this_property": ["Our DFT code, r²SCAN single point with Bader charges (20 atoms, 144 k-points): 50 s on 16 vCPUs (Intel Xeon)."]}}